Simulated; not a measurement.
{"formula": "Hf5S8", "space_group": "R-3m", "property": "shifts of the vibrations at Γ with pressure", "method": {"name": "harmonic modes at Γ, from force constants by perturbation theory in r²SCAN, in cells with 2% less and more volume, with the shape and atoms relaxed", "program": "The DFT code, with our own scripts for the modes and their slopes", "known_error": "In our only test on a metal, Sb, the slope was nearly twice the measured one, while in 14 insulators without moments, half of 62 measured slopes, all under 10 cm⁻¹ per GPa, were met within 0.4."}, "notes": ["A Grüneisen parameter is −d ln ν/d ln V, and a slope is that times the frequency over the bulk modulus, both at zero pressure and 0 K.", "In our tests, two codes' Grüneisen parameters differed by up to 0.15 for lines above 170 cm⁻¹, and mostly by up to 0.4 for those from 90 to 150, and none under 90 was compared. For a line near 90 cm⁻¹ that pressure softens fast, they were −5.9 and −4.4.", "In our tests on 20 non-magnetic metals in r²SCAN, 1.5 times the k-points along each axis changed the highest line's Grüneisen parameter by 3% or less in 18, and by 10 and 14% in the other two.", "The k-points can move a metal's low modes far: in our tests a denser mesh raised one by half in one metal, and made a large imaginary one real in another.", "Wavevectors q are in the reciprocal axes of the conventional cell.", "The values leave out spin–orbit coupling."], "caution": "Some of these results are doubtful; see the notes after them.", "structure": {"cell": {"a": 7.187, "c": 17.764}, "sites": [["Hf", "3a", 0, 0, 0], ["Hf", "3b", 0, 0, 0.5], ["Hf", "9d", 0.5, 0, 0.5], ["S", "6c", 0, 0, 0.2479], ["S", "18h", 0.1647, 0.8353, 0.5855]], "relaxed_in": "r²SCAN", "starting_structure": "a guess, made by putting other elements into another crystal's structure, and relaxing or resizing it with learned potentials"}, "values": {"highest_mode_slope_cm-1_per_GPa": 7.8, "highest_mode_gruneisen_parameter": 1.59, "least_gruneisen_parameter_of_modes_from_50_cm-1": 0.42, "modes": [{"frequency_cm-1": 52, "symmetry": "A2u", "allowed_in": "infrared", "gruneisen_parameter": 7.0, "slope_cm-1_per_GPa": 4.5, "kinetic_energy_and_motion": "Hf 92%"}, {"frequency_cm-1": 64, "symmetry": "Eu", "allowed_in": "infrared", "gruneisen_parameter": 3.0, "slope_cm-1_per_GPa": 2.4, "kinetic_energy_and_motion": "Hf 90%"}, {"frequency_cm-1": 79, "symmetry": "A1u", "allowed_in": "neither Raman nor infrared", "gruneisen_parameter": 1.1, "slope_cm-1_per_GPa": 1.1, "kinetic_energy_and_motion": "Hf 89%"}, {"frequency_cm-1": 79, "symmetry": "Eu", "allowed_in": "infrared", "gruneisen_parameter": 1.2, "slope_cm-1_per_GPa": 1.2, "kinetic_energy_and_motion": "Hf 91%"}, {"frequency_cm-1": 93, "symmetry": "Eu", "allowed_in": "infrared", "gruneisen_parameter": 1.7, "slope_cm-1_per_GPa": 2.0, "kinetic_energy_and_motion": "Hf 90%"}, {"frequency_cm-1": 109, "symmetry": "A2u", "allowed_in": "infrared", "gruneisen_parameter": 1.8, "slope_cm-1_per_GPa": 2.4, "kinetic_energy_and_motion": "Hf 97%"}, {"frequency_cm-1": 109, "symmetry": "Eu", "allowed_in": "infrared", "gruneisen_parameter": 1.9, "slope_cm-1_per_GPa": 2.5, "kinetic_energy_and_motion": "Hf 99%"}, {"frequency_cm-1": 126, "symmetry": "A2u", "allowed_in": "infrared", "gruneisen_parameter": 0.5, "slope_cm-1_per_GPa": 0.7, "kinetic_energy_and_motion": "Hf 88%"}, {"frequency_cm-1": 230, "symmetry": "Eu", "allowed_in": "infrared", "gruneisen_parameter": 0.71, "slope_cm-1_per_GPa": 2.0, "kinetic_energy_and_motion": "S 82%, Hf 18%; stretches Hf–S"}, {"frequency_cm-1": 250, "symmetry": "A2g", "allowed_in": "neither Raman nor infrared", "gruneisen_parameter": 0.42, "slope_cm-1_per_GPa": 1.3, "kinetic_energy_and_motion": "S 100%"}, {"frequency_cm-1": 250, "symmetry": "A1u", "allowed_in": "neither Raman nor infrared", "gruneisen_parameter": 0.77, "slope_cm-1_per_GPa": 2.4, "kinetic_energy_and_motion": "S 89%; stretches Hf–S"}, {"frequency_cm-1": 252, "symmetry": "Eg", "allowed_in": "Raman", "gruneisen_parameter": 0.44, "slope_cm-1_per_GPa": 1.4, "kinetic_energy_and_motion": "S 100%"}, {"frequency_cm-1": 264, "symmetry": "Eg", "allowed_in": "Raman", "gruneisen_parameter": 0.59, "slope_cm-1_per_GPa": 1.9, "kinetic_energy_and_motion": "S 100%"}, {"frequency_cm-1": 271, "symmetry": "Eu", "allowed_in": "infrared", "gruneisen_parameter": 0.71, "slope_cm-1_per_GPa": 2.4, "kinetic_energy_and_motion": "S 88%; stretches Hf–S"}, {"frequency_cm-1": 281, "symmetry": "A1g", "allowed_in": "Raman", "gruneisen_parameter": 0.69, "slope_cm-1_per_GPa": 2.4, "kinetic_energy_and_motion": "S 100%"}, {"frequency_cm-1": 285, "symmetry": "Eu", "allowed_in": "infrared", "gruneisen_parameter": 0.79, "slope_cm-1_per_GPa": 2.8, "kinetic_energy_and_motion": "S 87%; stretches Hf–S"}, {"frequency_cm-1": 289, "symmetry": "A2u", "allowed_in": "infrared", "gruneisen_parameter": 0.76, "slope_cm-1_per_GPa": 2.7, "kinetic_energy_and_motion": "S 81%, Hf 19%; stretches Hf–S"}, {"frequency_cm-1": 317, "symmetry": "Eg", "allowed_in": "Raman", "gruneisen_parameter": 0.56, "slope_cm-1_per_GPa": 2.2, "kinetic_energy_and_motion": "S 100%"}, {"frequency_cm-1": 326, "symmetry": "A2u", "allowed_in": "infrared", "gruneisen_parameter": 0.68, "slope_cm-1_per_GPa": 2.7, "kinetic_energy_and_motion": "S 84%, Hf 16%; stretches Hf–S"}, {"frequency_cm-1": 330, "symmetry": "A1g", "allowed_in": "Raman", "gruneisen_parameter": 0.68, "slope_cm-1_per_GPa": 2.8, "kinetic_energy_and_motion": "S 100%"}, {"frequency_cm-1": 342, "symmetry": "Eu", "allowed_in": "infrared", "gruneisen_parameter": 2.03, "slope_cm-1_per_GPa": 8.6, "kinetic_energy_and_motion": "S 92%; stretches Hf–S"}, {"frequency_cm-1": 343, "symmetry": "Eg", "allowed_in": "Raman", "gruneisen_parameter": 1.91, "slope_cm-1_per_GPa": 8.1, "kinetic_energy_and_motion": "S 100%; stretches Hf–S"}, {"frequency_cm-1": 345, "symmetry": "A2u", "allowed_in": "infrared", "gruneisen_parameter": 1.86, "slope_cm-1_per_GPa": 7.9, "kinetic_energy_and_motion": "S 91%; stretches Hf–S"}, {"frequency_cm-1": 398, "symmetry": "A1g", "allowed_in": "Raman", "gruneisen_parameter": 1.59, "slope_cm-1_per_GPa": 7.8, "kinetic_energy_and_motion": "S 100%; stretches Hf–S"}], "bulk_modulus_GPa": 81, "percent_change_of_axes_for_1_percent_of_volume": {"a": 0.27, "c": 0.46}}, "ground_state": {"method": "r²SCAN", "program": "dft", "energy_above_hull_meV_per_atom": 0, "magnetic_order": "none"}, "notes_on_the_results": {"notes": ["If it's really a metal, free electrons largely hide the infrared lines.", "Its harmonic spectrum, by frozen waves, has a mode of 31i cm⁻¹ at q = (0, 1/2, 1), so the crystal may distort at 0 K, and all of this is for the undistorted structure.", "The remaining notes are on the crystal's structure and ground state.", "Learned potentials relaxed some other structures of this formula and put them higher, and DFT didn't calculate them, so one may still be lower."]}, "run_times": {"this_property": ["r²SCAN relaxation in a fixed cell, 5 runs (13 atoms, 7×7×7 k-mesh): from 10 s (3 steps) to 32 s (4 steps) on 16 vCPUs, summing to 97 s.", "r²SCAN DFPT Γ-point phonons with their ground state, 3 runs (13 atoms, 7×7×7 k-mesh): 21 to 58 min each on 16 vCPUs, summing to 1.8 h.", "Together these used 28 vCPU-hours."]}}